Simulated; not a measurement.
{"formula": "BiAsSe3", "space_group": "P2_1/m", "property": "Seebeck coefficient against doping and temperature", "of": {"carriers": "holes"}, "method": {"name": "Boltzmann equation at a constant relaxation time, on r²SCAN's bands with spin–orbit coupling and without rVV10", "program": "The DFT code and BoltzTraP2 26.3.1", "known_error": "In our tests on 18 doped crystals with gaps under 1 eV in r²SCAN, it missed 76 measured coefficients by 24 μV/K in the median, and nine in ten by under 100. Our checks add no k-points between the lines that a note describes, so a value can occasionally be off by several times what they show, above all where many bands cross near an edge, as in a supercell."}, "notes": ["Each mass is that of one parabolic band with as many holes and the same conductivity or Seebeck coefficient. Those are of the holes alone, and count the undoped crystal's own among them.", "The values without an axis are for grains of all orientations side by side. In so low a symmetry the axes are the conductivity's principal ones, which are found anew at each doping and temperature.", "While one sign of carrier conducts, the coefficient depends on how the relaxation time changes with energy, and not on its length. The second set of values has scattering in proportion to the density of states, which in doped crystals missed measurements by more, nearly always falling short, and sometimes had the wrong sign.", "The highest power factor is sought among the dopings of 10¹⁷ to 10²¹ per cm³ that give the coefficient the carriers' own sign, and leave the Fermi level within 0.5 eV of the gap.", "Doping only moves the Fermi level in the static crystal's bands, which is crude at 10²¹ per cm³. Phonon drag and polarons are left out, and whether the crystal can be so doped or so heated isn't calculated.", "The remaining notes are on the crystal's structure and ground state.", "Without spin–orbit coupling, the gap in r²SCAN+rVV10 of a compound of Pb, Bi or Po can be far wider than the real one, as it is in PbTe and Bi₂Te₃.", "With spin–orbit coupling a gap in r²SCAN+rVV10 is usually too narrow, so it needn't be nearer the real one than the gap without."], "caution": "Some of these results are doubtful; see the notes after them.", "structure": {"cell": {"a": 7.271, "b": 4.131, "c": 10.79, "beta": 108.06}, "sites": [["Bi", "2e", 0.2299, 0.25, 0.4986], ["As", "2e", 0.6315, 0.25, 0.14], ["Se", "2e", 0.0034, 0.25, 0.666], ["Se", "2e", 0.3005, 0.25, 0.0021], ["Se", "2e", 0.5091, 0.25, 0.3353]], "relaxed_in": "r²SCAN+rVV10", "starting_structure": "a calculated one from the Alexandria database"}, "values": {"net_doping_per_cm3": [1e+18, 1e+19, 1e+20, 1e+21], "seebeck_coefficient_microvolt_per_K": {"300 K": [537, 341, 160, 48], "600 K": [182, 420, 246, 92], "900 K": [29, 167, 288, 127]}, "seebeck_coefficient_with_scattering_by_density_of_states_microvolt_per_K": {"300 K": [480, 284, 110, 3], "600 K": [-169, 311, 180, 28], "900 K": [-144, -58, 198, 60]}, "seebeck_coefficient_by_axis_microvolt_per_K": {"best conducting": {"300 K": [539, 343, 163, 47], "600 K": [130, 419, 247, 86], "900 K": [14, 152, 284, 119]}, "second": {"300 K": [533, 336, 155, 49], "600 K": [287, 422, 243, 103], "900 K": [46, 189, 295, 142]}, "third": {"300 K": [540, 344, 166, 54], "600 K": [222, 424, 253, 93], "900 K": [73, 189, 290, 124]}}, "conductivity_over_relaxation_time_1e18_per_ohm_m_s": {"300 K": [0.04, 0.4, 3.8, 27], "600 K": [0.086, 0.34, 3.2, 24], "900 K": [0.62, 0.67, 2.7, 21]}, "conductivity_over_relaxation_time_by_axis_1e18_per_ohm_m_s": {"best conducting": {"300 K": [0.068, 0.68, 6.6, 49], "600 K": [0.16, 0.6, 5.7, 43], "900 K": [1.1, 1.2, 4.8, 36]}, "second": {"300 K": [0.04, 0.4, 3.7, 23], "600 K": [0.072, 0.33, 3.1, 22], "900 K": [0.55, 0.61, 2.6, 21]}, "third": {"300 K": [0.011, 0.11, 1.1, 8.5], "600 K": [0.026, 0.1, 0.94, 7.5], "900 K": [0.18, 0.2, 0.81, 6.4]}}, "undoped_seebeck_coefficient_microvolt_per_K": {"300 K": -238, "600 K": -39, "900 K": 12}, "undoped_seebeck_coefficient_with_scattering_by_density_of_states_microvolt_per_K": {"300 K": -653, "600 K": -283, "900 K": -151}, "undoped_seebeck_coefficient_by_axis_microvolt_per_K": {"best conducting": {"300 K": -365, "600 K": -98, "900 K": -2}, "second": {"300 K": 119, "600 K": 78, "900 K": 28}, "third": {"300 K": -140, "600 K": 62, "900 K": 58}}, "undoped_conductivity_over_relaxation_time_1e18_per_ohm_m_s": {"300 K": 0.00043, "600 K": 0.083, "900 K": 0.62}, "undoped_conductivity_over_relaxation_time_by_axis_1e18_per_ohm_m_s": {"best conducting": {"300 K": 0.00088, "600 K": 0.16, "900 K": 1.1}, "second": {"300 K": 0.00028, "600 K": 0.062, "900 K": 0.54}, "third": {"300 K": 0.00014, "600 K": 0.024, "900 K": 0.18}}, "undoped_carriers_of_each_sign_per_cm3": {"300 K": 3700000000000000.0, "600 K": 1.1e+18, "900 K": 1.1e+19}, "fermi_level_below_the_valence_band_top_eV": {"300 K": [-0.1, -0.03, 0.04, 0.2], "600 K": [-0.23, -0.13, -0.01, 0.18], "900 K": [-0.25, -0.22, -0.08, 0.15]}, "conductivity_mass_in_electron_masses": {"300 K": [0.71, 0.71, 0.74, 1.0], "600 K": [0.84, 0.84, 0.87, 1.2], "900 K": [1.0, 1.0, 1.1, 1.3]}, "seebeck_mass_in_electron_masses": {"300 K": [1.4, 1.4, 1.5, 1.6], "600 K": [1.5, 1.5, 1.5, 1.6], "900 K": [1.6, 1.6, 1.6, 1.6]}, "highest_power_factor_over_relaxation_time_1e10_W_per_m_K2_s": {"300 K": 10, "600 K": 25, "900 K": 36}, "doping_at_that_power_factor_per_cm3": {"300 K": 2e+20, "600 K": 4e+20, "900 K": 6e+20}, "seebeck_coefficient_at_that_power_factor_microvolt_per_K": {"300 K": 133, "600 K": 150, "900 K": 166}, "gap_of_these_bands_eV": 0.44}, "ground_state": {"method": "r²SCAN+rVV10", "program": "dft", "energy_above_hull_meV_per_atom": 133, "magnetic_order": "none"}, "notes_on_the_results": {"notes": ["The undoped crystal's own electrons and holes change the coefficient by 10 μV/K or more up to 10¹⁹ per cm³ at 600 K and up to 10²⁰ at 900 K, and the second set's often at heavier doping and lower temperature too. Those values hang on the gap, and on giving electrons and holes the same relaxation time. r²SCAN usually makes a gap too narrow. HSE06 gives these bands a gap of 0.67 eV.", "The bands have a gap of 0.44 eV, against a gap of 0.60 eV without spin–orbit coupling.", "Within 0.3 eV of their top, the valence bands have maxima at a point near k = (0.5, 0.18, 0) (2 valleys) and at a point near k = (0.5, 0.18, 0) (2 valleys, 0.20 eV lower). Here k is in the reciprocal axes of the conventional cell. Valleys with a barrier of under 15 meV between them count as one. Where two bands cross, the interpolation can make the crossing look like a valley.", "The sums count the calculated bands' states within 1.2 eV of the band edges, with BoltzTraP2's limit on the Fermi function's argument (fd._FD_XMAX) set to 60. For the second set, our script finds the mean squared velocity at each energy in bins of 0.005 meV, on up to eight randomly shifted k-meshes.", "BoltzTraP2 interpolated the bands from 2,121 k-points that symmetry leaves distinct, and misses further points near the edges by about 1 meV. The crystal's lattice planes lie up to 10.3 Å apart, so each k-point near a band edge was put on a line of 16 across the zone, at right angles to those planes. As a check, the sums were repeated with lines of half as many, and with a Fourier series that is smoother from one line to the next, each time with other random shifts. That changes the given tables of Seebeck coefficients and conductivities by 1% or less, with a coefficient's size taken as at least 86 μV/K and at most 500.", "The undoped values hang on the gap, and the coefficient above all on the assumption that electrons and holes have the same relaxation time. At 900 K the two sets disagree even in its sign, so the bands alone don't settle it. At 300 K they hold only for a perfect crystal, since a real one's defects can outnumber so few carriers."]}, "run_times": {"this_property": ["r²SCAN single point, 2 runs (10 atoms): 9 s (36 k-points) and 18 s (120 k-points) on 4 vCPUs (AMD EPYC).", "r²SCAN single point with band energies, 2 runs (10 atoms, 80 k-points): 14 s (bands at 54 k-points) and 16 s (bands at 149 k-points) on 16 vCPUs (AMD EPYC).", "r²SCAN single point with band energies (10 atoms, 80 k-points, bands at 15 k-points): 17 s on 4 vCPUs (AMD EPYC).", "r²SCAN+SOC single point with band energies, 4 runs (10 atoms, 60 k-points): from 16 s (bands at 55 k-points) to 97 s (bands at 176 k-points) on 16 vCPUs, summing to 2.9 min.", "r²SCAN+SOC single point with band energies, 7 runs (10 atoms, 60 k-points, bands at 247 k-points): 1.7 to 5.2 min each on 16 vCPUs (Intel Xeon), summing to 23 min.", "BoltzTraP2, band interpolation and Boltzmann transport, 3 runs (10 atoms, 8 bands): from 41 s (1,283 irreducible k-points) to 61 s (2,121 irreducible k-points) on 4 vCPUs (AMD EPYC), summing to 2.5 min.", "BoltzTraP2, band interpolation and search for valleys (10 atoms, 8 bands, 398 irreducible k-points): 8 s on 4 vCPUs (AMD EPYC).", "Together these used 7.2 vCPU-hours."]}}